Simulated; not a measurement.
{"formula": "SrMo6S8", "space_group": "R-3", "property": "dilute substitutional solute", "of": {"solute": "As"}, "method": {"name": "r²SCAN supercell, relaxed in a fixed cell and corrected for its strain", "program": "dft", "known_error": "In pure non-magnetic metals, plain r²SCAN missed 22 measured heats of solution by 0.13 eV on average and up to 0.5, 32 changes of volume by 0.6 Å³ and up to 3.8, with transition metals' the worst, and 18 bindings with a vacancy by 0.07 eV and up to 0.2, and all three heats at saturation were 0.3 to 0.7 eV too high; no compound was checked; no magnet was checked in this functional."}, "notes": ["One atom of As took the place of one of S or Sr or Mo in a ferromagnetic supercell of 60 atoms that repeats every 11.4 Å, and the atoms were relaxed in the fixed cell. Each of four unlike sites was calculated.", "An element's sites are numbered in the order in which the structure lists them."], "caution": "Some of these results are doubtful; see the notes after them.", "structure": {"cell": {"a": 9.314, "c": 11.624}, "sites": [["Sr", "3a", 0, 0, 0], ["Mo", "18f", 0.0134, 0.1704, 0.4053], ["S", "6c", 0, 0, 0.2467], ["S", "18f", 0.0115, 0.3768, 0.2517]], "relaxed_in": "r²SCAN", "starting_structure": "a measured one from the Crystallography Open Database"}, "values": {"replaces": "S", "site": ["S", "18f", 0.0115, 0.3768, 0.2517], "heat_of_solution_from_its_element_eV": -0.02, "chemical_potential_of_the_replaced_atom_for_that_heat_from_its_element_eV": -1.55, "heat_of_solution_at_saturation_eV": 0.6, "change_of_volume_Å3_per_solute_atom": -1.8}, "ground_state": {"method": "r²SCAN", "program": "dft", "energy_above_hull_meV_per_atom": 0, "magnetic_order": "ferromagnetic", "kind_of_order_is_decided_in_this_method": false}, "notes_on_the_results": {"notes": ["Its heat of solution on S2 is −0.02 eV, counted from black As (space group Cmce, not its usual form). That is for the growth of the host that favours the solute most, with a chemical potential, counted from the element at 0 K, of −1.55 eV for S, in equilibrium with elemental Mo and solid SrS from the Materials Project. The heat would be 0.65 eV on S1, 2.08 eV on Sr and 3.21 eV on Mo, in the growth that favours each. So those differences needn't be site preferences. The As prefers the site of S2 to that of Sr by 2.79 eV where the host is grown poorest in S, the site of S2 to that of Sr by 2.02 eV where it is poorest in Sr, and the site of S2 to that of Sr by 2.38 eV where it is poorest in Mo. At saturation the heat on S2 is 0.60 eV, with chemical potentials, counted from the elements at 0 K, of −0.41 eV for As and −1.35 eV for S, in equilibrium with solid MoS₂ from the Materials Project, solid SrS from the Materials Project and solid Mo₅As₄ from the Materials Project. The higher the heat at saturation, the less dissolves.", "With the As on S2, relaxing moves the nearest atoms: 4 Mo by between 0.08 Å inwards and 0.05 Å outwards. The As ends 0.29 Å off the site, and as nearest neighbours has 4 Mo at 2.44 to 2.72 Å. By the cell's stress and the host's bulk modulus, each atom of As would shrink the crystal by 1.8 Å³, or 9% of a mean atom's volume. The As has next to no moment. It changes the crystal's net moment by −3.40 μB. The supercell loses most of its net moment, so a lone defect's effect on the moment may be very different.", "On S1 the As would change the volume by +3.2 Å³, and has 3 Mo at 2.50 Å and 1 Sr at 2.88 Å. On Sr it would change the volume by −5.0 Å³, ends 0.87 Å off the site, and has 2 S at 2.22 to 2.38 Å. On Mo it would change the volume by +4.8 Å³, and has 5 S at 2.27 to 2.83 Å and 5 Mo at 2.62 to 3.23 Å.", "No site between the atoms was calculated. Each cell was relaxed again after the As had been pushed 0.3 Å off its place, so that no symmetry could hold it. That lowered the cell's energy by 0.63 eV for the lone As on Sr, and the results above are for that form. A lower form may still have been missed. Zero-point motion and the entropy of vibrations are left out.", "The remaining notes are on the crystal's structure and ground state.", "The magnetic order is undecided, since a rougher run with opposed spins, which are slight within the atomic spheres, ended near or below parallel spins and wasn't followed up. DFT often gives a metal weak moments that the real one lacks, so this one's may not be real.", "The ground state's Fermi level lies about 0.4 eV below a gap of about 1.2 eV, with 2 holes between them for every 15 atoms."]}, "run_times": {"this_property": ["Choice of a supercell: 2 s on 16 vCPUs (AMD EPYC).", "r²SCAN single point, 12 runs: from 20 s (15 atoms, 500 k-points, spin-polarised) to 17 min (60 atoms, 5×5×5 k-mesh, spin-polarised) on 16 vCPUs (AMD EPYC), summing to 73 min.", "r²SCAN relaxation in a fixed cell, 17 runs (60 atoms, 3×3×3 k-mesh): from 95 s (8 steps) to 19 min (spin-polarised, 13 steps) on 16 vCPUs (AMD EPYC), summing to 2.0 h.", "Together these used 51 vCPU-hours.", "Its runs, timed or not, include those on the perfect crystal, but not any shared ones behind its elements' energies and its competing phases."]}}